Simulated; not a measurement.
{"formula": "KPtPaTe3", "space_group": "Cmcm", "property": "refractive index and optical absorption", "method": {"name": "r²SCAN+rVV10 by independent particles, moved to HSE06's gap, without excitons, local fields, phonons or spin–orbit coupling", "program": "dft", "known_error": "In our tests on 54 crystals with direct gaps over 1.2 eV, it missed the refractive index measured below the gap by 3% on average, while Abbe numbers were about a quarter too high, and absorption near the edge was often only half the measured."}, "notes": ["The onsets share the error of HSE06's gap. In our three tests on gaps that end in an empty f level, HSE06 without spin–orbit coupling lay 0 to 1.1 eV above the measured optical gap.", "Coordinates of k are in the reciprocal axes of the conventional cell.", "The remaining notes are on the crystal's structure and ground state.", "Few compounds of Pa have been made, so a missing competing phase is likelier than usual.", "The ground state's two gaps alone don't show whether spin–orbit coupling has inverted the bands.", "Without spin–orbit coupling, a narrow gap in r²SCAN+rVV10 of a compound of Sb, Te, Hg or Tl can be too wide as well as too narrow.", "With spin–orbit coupling a gap in r²SCAN+rVV10 is usually too narrow, unless the bands are inverted, so it needn't be nearer the real one than the gap without."], "structure": {"cell": {"a": 4.232, "b": 15.841, "c": 10.871}, "sites": [["K", "4c", 0, 0.2469, 0.25], ["Pt", "4c", 0, 0.5254, 0.25], ["Pa", "4a", 0, 0, 0], ["Te", "4c", 0, 0.9219, 0.25], ["Te", "8f", 0, 0.3671, 0.5593]], "relaxed_in": "r²SCAN+rVV10", "starting_structure": "a calculated one from the Alexandria database"}, "values": {"refractive_index_at_long_wavelengths": 3.27, "electronic_permittivity": 10.7, "refractive_index_at_589_nm": 3.06, "refractive_index_at_589_nm_by_polarisation": {"along a": 3.56, "along b": 2.81, "along c": 3.01}, "birefringence_at_long_wavelengths": 0.695, "birefringence_at_589_nm": 0.748, "abbe_number": null, "onset_of_direct_absorption_at_1_per_μm_eV": 1.17, "onset_above_band_gap_eV": 0.23, "onset_of_direct_absorption_at_10_per_μm_eV": 1.68, "direct_absorption_at_589_nm_per_μm": 28, "efficiency_of_an_ideal_solar_cell_0.5_μm_thick_by_direct_absorption_percent": 25.4}, "ground_state": {"method": "r²SCAN+rVV10", "program": "dft", "energy_above_hull_meV_per_atom": 35, "magnetic_order": "none"}, "notes_on_the_results": {"notes": ["Every transition is moved up by 0.46 eV, which makes the least direct gap 0.94 eV, as in HSE06. That is also its band gap.", "The transition across r²SCAN+rVV10's least direct gap, at the zone-boundary point k = (0, 1, 0), is forbidden or nearly so: its Kane energy 2|p|²/m is under 0.01 eV. The first transition at that point whose mean Kane energy is 1 eV or more lies 2.02 eV higher.", "Some polarisation reaches 1 per μm at 1.08 eV, and at 1.23 eV all of them do, a spread of 0.15 eV. By axis, it is first reached at 1.08 eV along a, 1.23 eV along b and 1.23 eV along c.", "Up to 8 eV, the mean ε₂, smoothed by 0.1 eV, has peaks of 10 at 1.9 eV, 9.1 at 3.5 eV, 8.0 at 4.9 eV and 8.1 at 6.8 eV.", "Light of 589 nm lies above the direct gap, so the index there is the real part of a complex one, which we haven't tested and which can change fast with the wavelength. The mean index doesn't rise from 656 nm to 486, where it is 3.86 and 3.13, so it has no Abbe number.", "Sunlight (AM1.5G) offers 51.5 mA/cm² above the band gap of 0.94 eV, of which a film 500 nm thick on a mirror, with no reflection at its front, absorbs 42.7. With only the radiative loss of a perfect absorber with that gap, a film's efficiency would be 25.4%.", "If p, d or f levels of Pt, Pa and Te form a band edge, spin–orbit coupling mixes them, which can brighten a weak or forbidden transition, though not one that parity forbids, and can shrink the spread between polarisations. r²SCAN+rVV10 misplaces the f levels of Pa, so the transitions from or to them are unreliable.", "Spin–orbit coupling, which is left out, narrows the band gap by 0.07 eV, but hardly changes the least direct one."]}, "run_times": {"this_property": ["HSE06 single point with band energies (12 atoms, 60 k-points, bands at 3 k-points): 6.5 min on 16 vCPUs (Intel Xeon).", "HSE06 single point (12 atoms, 60 k-points): 1.9 min on 16 vCPUs (AMD EPYC).", "r²SCAN+rVV10 single point with independent-particle optics (12 atoms, 120 k-points, 60-point k-mesh for the optics, 186 bands, k·p interpolation between the k-points): 3.7 min on 4 vCPUs (Intel Xeon).", "r²SCAN+rVV10 single point with independent-particle optics (12 atoms, 120 k-points, 1 k-point for the optics, 51 empty bands): 1.7 min on 4 vCPUs (Intel Xeon).", "Together these used 2.6 vCPU-hours."]}}